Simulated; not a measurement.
{"formula": "Ni2Fe3P6TeO24", "space_group": "R3", "property": "effective masses", "method": {"name": "r²SCAN+U without spin–orbit coupling or phonons, as the bare bands' conductivity masses, averaged over each edge's carriers at 300 K", "program": "The DFT code and BoltzTraP2 26.3.1"}, "notes": ["A carrier's mass is the harmonic mean over directions.", "The distance to the next band is the least at one k-point, among the states within 0.1 eV of the edge.", "A density-of-states mass is that of one band with both spins which would hold as many carriers.", "The moments are held in their order, which a real crystal may have lost at 300 K. Another order, even of nearly the same energy, can halve or double a heavy mass.", "These masses can depend strongly on the U, and with the same U two codes differed by a quarter in one of our tests. Real carriers in such a crystal may hop as small polarons, which are left out.", "Coordinates of k are in the reciprocal axes of the conventional cell.", "The remaining notes are on the crystal's structure and ground state.", "In our tests on oxides, the gap in r²SCAN with a U missed measured ones by 0.5 eV on average, and was about as often too wide as too narrow.", "r²SCAN+U can choose the wrong magnetic order, or give one to a crystal that really has none."], "caution": "Some of these results are doubtful; see the notes after them.", "structure": {"cell": {"a": 8.622, "c": 20.339}, "sites": [["Ni", "3a", 0, 0, -0.0013], ["Ni", "3a", 0, 0, 0.495], ["Fe", "3a", 0, 0, 0.1392], ["Fe", "3a", 0, 0, 0.3494], ["Fe", "3a", 0, 0, 0.6409], ["P", "9b", 0.0054, 0.7066, 0.2435], ["P", "9b", 0.0287, 0.359, 0.4117], ["Te", "3a", 0, 0, 0.8489], ["O", "9b", -0.0022, 0.2223, 0.8136], ["O", "9b", 0.002, 0.8015, 0.3051], ["O", "9b", -0.0012, 0.1692, 0.4195], ["O", "9b", 0.017, 0.8386, 0.9185], ["O", "9b", 0.1336, 0.6686, 0.8481], ["O", "9b", 0.1532, 0.4664, 0.3569], ["O", "9b", 0.1631, 0.6724, 0.2374], ["O", "9b", 0.1706, 0.4844, 0.7349]], "relaxed_in": "r²SCAN+U (U = 2.4 eV on Ni and 2.5 eV on Fe)", "starting_structure": "a calculated one from the Materials Project"}, "values": {"electron_mass_mₑ": 2.2, "electron_masses_by_direction_mₑ": {"in the ab plane": 2.1, "along c": 2.4}, "electron_density_of_states_mass_mₑ": 1.2, "effective_density_of_conduction_states_at_300_K_per_cm3": 3.4e+19, "conduction_bottom_at": "Γ", "distance_to_the_next_conduction_band_of_its_spin_eV": 1.52, "distance_to_the_conduction_bottom_of_the_other_spin_eV": 1.61, "hole_mass_mₑ": 8.8, "hole_masses_by_direction_mₑ": {"in the ab plane": 7.8, "along c": 12}, "hole_density_of_states_mass_mₑ": 6.1, "effective_density_of_valence_states_at_300_K_per_cm3": 3.7e+20, "valence_top_at": "zone-boundary point k = (0.5, 0, 0.5)", "distance_to_the_next_valence_band_of_its_spin_eV": 0.63, "distance_to_the_valence_top_of_the_other_spin_eV": 0.74}, "ground_state": {"method": "r²SCAN+U", "program": "dft", "energy_above_hull_meV_per_atom": 48, "magnetic_order": "ferrimagnetic", "kind_of_order_is_decided_in_this_method": false}, "notes_on_the_results": {"notes": ["The gap of these bands, 0.60 eV, is well under HSE06's, 1.35, but HSE06 can overstate the gaps of such compounds, so either may be the nearer.", "The real crystal may be a metal, without these band edges.", "The remaining notes are on the crystal's structure and ground state.", "The magnetic order is undecided, since the lowest states are too close to rank with confidence."], "on_the_method": {"known_error": "We have no test on magnets or on bands as narrow as its holes', whose masses depend strongly on the functional and the U, and whose real carriers often hop as small polarons."}}, "run_times": {"this_property": ["r²SCAN+U single point with band energies, 5 runs (36 atoms, 98 k-points, spin-polarised): from 34 s (bands at 3 k-points) to 6.0 min (bands at 320 k-points) on 16 vCPUs (AMD EPYC), summing to 16 min.", "BoltzTraP2, band interpolation and Boltzmann transport (36 atoms, 2 bands, 174 irreducible k-points): 2 s on 4 vCPUs (AMD EPYC).", "Together these used 4.3 vCPU-hours."]}}